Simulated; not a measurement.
{"formula": "Cs2O", "space_group": "R-3m", "property": "point defect", "of": {"defect": "interstitial Cu"}, "method": {"name": "r²SCAN+rVV10 supercell at one k-point, searched from several starting structures in PBEsol, relaxed in VASP, given its energies by single points in our DFT code, corrected for its size, and set against HSE06's band edges", "program": "VASP 6.6.1 for the supercells' structures, with our DFT code for their energies, our DFT code for the band edges and the permittivity, and pydefect 0.10.1 for the correction", "known_error": "Twenty-nine levels of Ti to Cu, nearly all in tetrahedral semiconductors, were 0.2 eV from measured ones on average, but both in gaps of over 3.5 eV were 0.8 too high; formation energies were 0.5 eV off for Schottky and Frenkel pairs, nearly all in halides, and a like calculation of neutral oxygen vacancies was 0.8 eV off. All those tests but the oxygen vacancies' had VASP's energies for the supercells, and not our DFT code's. The cells weren't relaxed again in our DFT code, which would usually change the energies only slightly. A capture's relaxation and emission peak are more sensitive to that."}, "notes": ["Charges from +3 to −1 were calculated, in a supercell of 48 atoms whose images lie 11.5 Å apart. There, at one mean-value k-point, away from Γ, VASP relaxed 18 defect structures with PBEsol, and then, with r²SCAN+rVV10, the best at each charge that the defect held. A relaxation stops, often at its first step in the second functional, once it is predicted to gain under 4 meV more in the first or 8 meV in the second, and that gain is counted. One that runs out of steps may have up to 50 meV left. The size correction (after Kumagai and Oba) uses a static permittivity of 5.5 to 13.6 by axis.", "The remaining notes are on the crystal's structure and ground state.", "The gap in r²SCAN+rVV10 is typically 20 to 30% too narrow, by our tests."], "caution": "Some of these results are doubtful; see the notes after them.", "structure": {"cell": {"a": 4.132, "c": 19.421}, "sites": [["Cs", "6c", 0, 0, 0.2553], ["O", "3a", 0, 0, 0]], "relaxed_in": "r²SCAN+rVV10", "starting_structure": "a measured one from the Crystallography Open Database"}, "values": {"host_band_gap_eV": 2.26, "stable_charges": [3, 2, 1, 0], "transition_levels": [{"charges": "+3/+2", "above_valence_band_eV": 0.02, "below_conduction_band_eV": 2.24}, {"charges": "+2/+1", "above_valence_band_eV": 1.16, "below_conduction_band_eV": 1.11}, {"charges": "+1/0", "above_valence_band_eV": 2.21, "below_conduction_band_eV": 0.05, "kind": "shallow donor"}], "formation_energy_with_fermi_level_at_valence_band_top_eV": {"+3": -1.17, "+2": -1.15, "+1": 0.01, "0": 2.23, "-1": 4.52}, "formation_energy_with_fermi_level_in_mid_gap_eV": 1.12, "growth_for_these_energies": {"favours_the_defect": "most", "chemical_potentials_from_elements_at_0_K_eV": {"Cu": -0.15}, "in_equilibrium_with": ["solid Cs₁₁O₃ from the Materials Project", "solid Cs₃CuO₂ (structure by analogy)"]}, "unpaired_electrons": {"+3": 2, "+2": 1, "+1": 0}, "capture_of_a_carrier": {"charge_before": 1, "captures": "hole", "zero_phonon_line_eV": 1.16, "relaxation_energy_eV": null, "mean_phonon_energy_meV": null, "huang_rhys_factor": null, "classical_barrier_to_nonradiative_capture_eV": null, "emission_peak_if_radiative_eV": null, "emission_width_at_300_K_eV": null}}, "ground_state": {"method": "r²SCAN+rVV10", "program": "our DFT code", "energy_above_hull_meV_per_atom": 0, "magnetic_order": "none"}, "notes_on_the_results": {"notes": ["Aligned by the mean electrostatic potential, HSE06's valence-band top lies 0.58 eV below r²SCAN+rVV10's, and its conduction-band bottom 0.12 eV above r²SCAN+rVV10's, whose gap is 1.57 eV with the supercell's settings. Unless it is said below, a deep level stays put while those edges move, so its depth changes by that edge's shift.", "The formation energies and levels are from single points in our DFT code with r²SCAN+rVV10, at the same k-point, on the structures that VASP relaxed: the perfect cell's and the defect's at charges of +3, +2, +1, 0 and −1. The elements' energies are our DFT code's too, as the chemical potentials are. The structures, the spins, the orbitals that decide which states count, the band masses and the relaxation that follows a capture are VASP's. So are r²SCAN's own gap and band edges above, and the energy by which the perfect crystal traps a carrier, which therefore compares only roughly with the energies here.", "The level (+1/0) is shallow: no deeper state of its electron was found by a search that began in PBEsol, and a hydrogen-like model with a calculated band mass of 0.37 free-electron masses binds it by roughly 0.05 eV. No negative state was found to be stable in the gap (though −1 misses by only 0.03 eV).", "At a charge of +1, it has 3 O at 1.88 to 2.13 Å, and one Cs atom has moved 0.9 Å away from it. At a charge of +2, with one unpaired electron and 52% of the atoms' spin on one Cu, it has 3 O at 1.82 to 1.92 Å, and one Cs atom has moved 1.1 Å away from it. At a charge of +3, with two unpaired electrons and 94% of the atoms' spin on one Cu and three O, it has 3 O at 1.81 Å, and one Cs atom has moved 1.3 Å away from it.", "At a charge of −1 it or the atoms near it can rearrange, but the best such structure that was found misses being stable by 0.03 eV where it comes nearest: it has 1 O at 1.90 Å.", "From its element at 0 K, whatever else that would form, it costs 0.15 eV less.", "At a charge of +1 the defect can capture a hole from the valence-band top, which frees 1.16 eV. The energy that the atoms then give to phonons is uncertain, since before they move the captured carrier may lie partly in a band, so it isn't given, and nor is what follows from it. Any error in HSE06's gap passes into these energies. Transitions within Cu's own d or f shells weren't calculated. The hole is taken from its band's edge, though by this method it first traps itself in this crystal, by 0.23 eV, which would lower the zero-phonon line by as much.", "Where Cu has a partly filled d or f shell, its levels are less sure, since r²SCAN misplaces such a shell. That near the valence-band top, and at so high a charge, (+3/+2) may not lie in the gap at all, given the error of the correction for the cell's size.", "O₂ is taken as no richer than at 1000 K and 1 bar, and all else is at 0 K. With the Fermi level less than 0.57 eV above the valence-band top its energy is below zero, so it would form until it had pushed the Fermi level back.", "The size correction reaches 1.6 eV, so the energy at a charge of +3 is less sure. The level (+3/+2) lies inside r²SCAN's own valence band, and would leave the gap if it moved with that edge to HSE06's. By this method, the last hole at a charge of +3 is bound hardly more deeply, if at all, than one that traps itself in the perfect crystal, which gains 0.23 eV with its self-interaction avoided. So it may belong or pass to the host, and that charge may not be stable. Each charge's spin was chosen at a k-point that splits degenerate levels, and in PBEsol unless another came close there, so a higher one may be the true one. Only its likeliest places were calculated, so a lower one may have been missed. Only the nearest neighbours are listed, so longer bonds may be left out."]}, "run_times": {"this_property": ["Our DFT code, r²SCAN single point, 2 runs (3 atoms): 4 s (108 k-points) and 6 s (500 k-points) on 4 vCPUs (AMD EPYC).", "Our DFT code, r²SCAN single point with band energies, 3 runs (3 atoms, 108 k-points): from 4 s (bands at 11 k-points) to 5 s (bands at 19 k-points) on 4 vCPUs (AMD EPYC), summing to 14 s.", "Our DFT code, HSE06 single point with band energies (3 atoms, 108 k-points, bands at 1 k-point): 6 s on 16 vCPUs (AMD EPYC).", "Our DFT code, r²SCAN single point with band energies (3 atoms, 196 k-points, bands at 4 k-points): 3 s on 4 vCPUs (AMD EPYC 9R45).", "Our DFT code, r²SCAN DFPT Γ-point phonons, permittivity and Born charges with their ground state (3 atoms, 196 k-points, further k-points of its own for the field's response): 29 s on 4 vCPUs (Intel Xeon Platinum 8488C).", "pydefect, finite-size charge corrections, 23 runs: 2 to 4 s each on 4 vCPUs, summing to 52 s.", "Our DFT code, r²SCAN+rVV10 single point, 6 runs (1 k-point): from 41 s (49 atoms, charged cell) to 3.6 min (49 atoms, spin-polarised) on 4 vCPUs (Intel Xeon), summing to 10 min.", "Our DFT code, r²SCAN+rVV10 single point with band energies (3 atoms, 196 k-points, bands at 4 k-points): 7 s on 4 vCPUs (Intel Xeon).", "Its runs, timed or not, include those on the perfect crystal, and any on an element, but not those behind its hull of competing phases."]}}